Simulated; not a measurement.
{"formula": "Zr2Cd", "space_group": "I4/mmm", "property": "Raman spectrum", "method": {"name": "harmonic modes at Γ, from force constants by perturbation theory in r²SCAN", "program": "The DFT code, with our own scripts for the modes and their symmetries", "known_error": "In our tests on 8 metals, half of 23 measured Raman lines were met within 2.1%, but three were 13 to 15% off."}, "notes": ["The lines' areas aren't calculated.", "The k-points can move a metal's low modes far: in our tests a denser mesh raised one by half in one metal, and made a large imaginary one real in another."], "caution": "Some of these results are doubtful; see the notes after them.", "structure": {"cell": {"a": 3.091, "c": 13.974}, "sites": [["Zr", "4e", 0, 0, 0.3313], ["Cd", "2a", 0, 0, 0]], "relaxed_in": "r²SCAN", "starting_structure": "a calculated one from the Materials Project"}, "values": {"lines_allowed_by_symmetry": 2, "strongest_line_cm-1": null, "strongest_line_percent_of_area": null, "strongest_line_efficiency_1e-9_per_cm_per_sr": null, "total_efficiency_1e-9_per_cm_per_sr": null, "lines": [{"frequency_cm-1": 132, "symmetry": "Eg", "kinetic_energy_and_motion": "Zr 100%"}, {"frequency_cm-1": 171, "symmetry": "A1g", "kinetic_energy_and_motion": "Zr 100%"}], "optical_modes_by_where_symmetry_allows_them": {"Raman": "A1g + Eg", "infrared": "A2u + Eu"}}, "ground_state": {"method": "r²SCAN", "program": "dft", "energy_above_hull_meV_per_atom": 0, "magnetic_order": "none"}, "notes_on_the_results": {"notes": ["In r²SCAN the crystal has no gap, so any laser would be in resonance.", "A separate calculation of its harmonic spectrum, by frozen waves, found no imaginary mode at its own wavevectors."]}, "run_times": {"this_property": ["r²SCAN DFPT Γ-point phonons with their ground state (3 atoms, 3,087 k-points): 5.7 min on 16 vCPUs (Intel Xeon)."]}}